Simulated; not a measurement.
{"material": "amorphous Si₀.₈Hf₀.₂O₂ on Si", "family": "amorphous insulators on silicon, germanium and other cubic channels", "design": {"channel": "Si", "host": "Si", "guest": "Hf", "share": 0.2, "nitrogen": 0}, "what": "one cell of amorphous Si₀.₈Hf₀.₂O₂", "formula": "Hf7O70Si28", "method": "Quenched from the melt with the learned potential PET-MAD, which also gave the vibrations, and relaxed with its cell in r²SCAN (our DFT code). The gap with vibrations is from one snapshot, so its difference from the gap at rest is noisy. A gap is at Γ. It passes over one filled level for every 20 anions, and up to as many empty ones that are spread over fewer than ten atoms. The optical permittivity is from r²SCAN in VASP.", "check_against_measurements": {"summary": "This method failed its check, against internal photoemission from one group on 12 channels and photoemission from seven groups on silicon. Between channels, a change in the insulator's conduction edge over the channel's valence edge was 0.68 eV off (root mean square), where 0.5 was allowed and predicting no change gives 0.70. A change of insulator was 0.69 eV off for electrons, against 0.64, and 0.87 for holes, against 0.92. Without silica, both were about twice as far off as predicting no change. Against internal photoemission, the conduction edges of insulators other than silica lay 0.5 eV too low on silicon, on average, and 0.5 eV too high on germanium. Barriers for holes were 0.7 eV too high on average, and Al₂O₃'s and HfO₂'s on silicon 0.9 to 2.3 eV too high. Nine of the alloy channels weren't compared, SiGe among them. The channel's gap, which the barrier for electrons subtracts, is unchecked, as are the density, the permittivity and the bonds.", "properties": {}}, "caveats": ["By our own rule, a cell is partly crystallised if its cations' strongest Bragg peak is over half a perfect crystal's. Glassy ones have 0.15 to 0.4 of it, and some lie between.", "The hybrid's gaps of these glasses can miss those of real films by about 2 eV either way. Silica's is 9.9 eV against a measured 8.9 (Afanas'ev and Stesmans, 2000)."], "quench_ps": 13.8, "partly_crystallised": false, "density_g_cm3": 3.176, "optical_permittivity_zz": 2.317, "gap_ev": {"r2scan": 5.39, "hse06": 6.458, "dielectric_dependent_pbe0": 9.042, "dielectric_dependent_pbe0_with_vibrations": 8.847}, "cations": {"Hf": {"anions_around": 5.571, "median_bond_angstrom": 2.026}, "Si": {"anions_around": 4.0, "median_bond_angstrom": 1.62}}, "largest_force_left_ev_angstrom": 0.036, "structure_from_learned_potential": {"lattice_angstrom": [[11.83, 0.0, 0.0], [0.0, 11.83, 0.0], [0.0, 0.0, 11.83]], "sites_fractional": [["Si", 0.8718, 0.8213, 0.9397], ["O", 0.6653, 0.1444, 0.1052], ["Si", 0.2402, 0.0163, 0.3155], ["Si", 0.1886, 0.8161, 0.0173], ["Hf", 0.1469, 0.4039, 0.6387], ["O", 0.4556, 0.2319, 0.1186], ["O", 0.6176, 0.5903, 0.9596], ["Si", 0.3124, 0.995, 0.7165], ["Si", 0.2769, 0.6549, 0.5788], ["O", 0.0142, 0.1145, 0.5571], ["Si", 0.9463, 0.4372, 0.1943], ["O", 0.6078, 0.621, 0.51], ["O", 0.4213, 0.9596, 0.6407], ["O", 0.8064, 0.0473, 0.4954], ["O", 0.3533, 0.7046, 0.2449], ["O", 0.2295, 0.2479, 0.0957], ["O", 0.5349, 0.5248, 0.3199], ["Si", 0.3568, 0.2323, 0.759], ["O", 0.2702, 0.5182, 0.6031], ["O", 0.3096, 0.8341, 0.0779], ["O", 0.3886, 0.6474, 0.013], ["Si", 0.0022, 0.436, 0.8952], ["O", 0.3404, 0.0611, 0.0477], ["Hf", 0.6864, 0.7252, 0.0921], ["Hf", 0.6921, 0.0114, 0.0071], ["O", 0.4011, 0.1862, 0.8786], ["Si", 0.5561, 0.9569, 0.6158], ["O", 0.0218, 0.4224, 0.5241], ["O", 0.8486, 0.3996, 0.1095], ["O", 0.0215, 0.1588, 0.0954], ["O", 0.4688, 0.2789, 0.6899], ["O", 0.3089, 0.9021, 0.3495], ["O", 0.484, 0.4819, 0.0989], ["O", 0.5866, 0.8226, 0.6076], ["Hf", 0.1113, 0.8078, 0.7651], ["O", 0.7804, 0.0561, 0.8736], ["O", 0.6846, 0.4159, 0.4346], ["Si", 0.579, 0.4778, 0.1993], ["Hf", 0.7383, 0.4552, 0.9961], ["O", 0.3196, 0.1139, 0.2579], ["O", 0.8968, 0.9495, 0.24], ["O", 0.173, 0.7014, 0.6528], ["Si", 0.3969, 0.7363, 0.1172], ["Si", 0.0945, 0.2724, 0.0794], ["O", 0.9761, 0.5702, 0.177], ["Si", 0.4105, 0.0567, 0.9325], ["O", 0.6572, 0.2559, 0.5814], ["O", 0.1187, 0.9307, 0.0067], ["Si", 0.5737, 0.501, 0.4495], ["O", 0.8373, 0.1466, 0.6862], ["O", 0.0612, 0.3658, 0.1743], ["O", 0.6608, 0.2221, 0.7927], ["O", 0.5386, 0.0159, 0.9466], ["Si", 0.7777, 0.8863, 0.2455], ["Si", 0.1188, 0.1701, 0.4838], ["O", 0.6982, 0.945, 0.3409], ["O", 0.0611, 0.3275, 0.9573], ["O", 0.6302, 0.3324, 0.9969], ["O", 0.8649, 0.44, 0.887], ["O", 0.1807, 0.2604, 0.5628], ["Si", 0.9684, 0.3464, 0.4271], ["O", 0.05, 0.2438, 0.3876], ["O", 0.1111, 0.7244, 0.0882], ["O", 0.4686, 0.7742, 0.4266], ["Si", 0.4826, 0.5531, 0.9777], ["Si", 0.3353, 0.168, 0.1325], ["O", 0.5299, 0.7618, 0.1262], ["O", 0.8947, 0.7048, 0.0204], ["O", 0.9519, 0.811, 0.8275], ["O", 0.6966, 0.9046, 0.1342], ["O", 0.4358, 0.5035, 0.8586], ["Si", 0.6069, 0.3031, 0.6995], ["O", 0.9107, 0.4137, 0.3262], ["Si", 0.6881, 0.0488, 0.4242], ["Hf", 0.0137, 0.9971, 0.1234], ["O", 0.577, 0.0248, 0.499], ["Si", 0.8821, 0.1369, 0.5606], ["O", 0.6408, 0.0176, 0.7045], ["Si", 0.3469, 0.7721, 0.3632], ["O", 0.774, 0.75, 0.2384], ["O", 0.2899, 0.3521, 0.7456], ["O", 0.0541, 0.4363, 0.7687], ["Si", 0.5223, 0.723, 0.5405], ["O", 0.3467, 0.9721, 0.8465], ["O", 0.2014, 0.7641, 0.89], ["Si", 0.5905, 0.2582, 0.108], ["O", 0.1937, 0.9338, 0.6945], ["O", 0.7336, 0.8126, 0.9406], ["O", 0.6878, 0.5505, 0.1518], ["O", 0.2943, 0.1297, 0.6971], ["O", 0.6155, 0.3454, 0.2134], ["O", 0.1983, 0.0734, 0.435], ["O", 0.1352, 0.9844, 0.239], ["Hf", 0.4308, 0.4635, 0.6948], ["O", 0.0437, 0.5501, 0.9624], ["O", 0.4771, 0.4485, 0.5277], ["Si", 0.0099, 0.637, 0.0629], ["O", 0.4136, 0.6699, 0.6187], ["O", 0.6027, 0.4355, 0.7196], ["O", 0.2656, 0.7005, 0.4508], ["Si", 0.7293, 0.1066, 0.7623], ["O", 0.8548, 0.2679, 0.4887], ["O", 0.6812, 0.1811, 0.3788], ["Si", 0.7101, 0.2866, 0.461], ["O", 0.8928, 0.9347, 0.0129]]}, "structure_after_r2scan": {"lattice_angstrom": [[11.467, -0.025, 0.088], [-0.025, 11.85, -0.004], [0.088, -0.004, 12.142]], "sites_fractional": [["Si", 0.8689, 0.8204, 0.9462], ["O", 0.6863, 0.1455, 0.0989], ["Si", 0.24, 0.0167, 0.3181], ["Si", 0.1884, 0.8265, 0.0226], ["Hf", 0.1436, 0.4016, 0.6442], ["O", 0.4658, 0.2223, 0.1166], ["O", 0.6175, 0.591, 0.968], ["Si", 0.3125, 0.9936, 0.7189], ["Si", 0.2774, 0.6527, 0.5801], ["O", 0.0126, 0.0955, 0.5265], ["Si", 0.9521, 0.4403, 0.199], ["O", 0.6118, 0.6221, 0.4926], ["O", 0.4155, 0.9413, 0.6422], ["O", 0.793, 0.0428, 0.4798], ["O", 0.3325, 0.6961, 0.2477], ["O", 0.2349, 0.2427, 0.0998], ["O", 0.5257, 0.5103, 0.3197], ["Si", 0.3606, 0.232, 0.7584], ["O", 0.2693, 0.5171, 0.6073], ["O", 0.312, 0.8338, 0.0837], ["O", 0.3778, 0.6391, 0.0214], ["Si", 0.0104, 0.4401, 0.9024], ["O", 0.3438, 0.0576, 0.0416], ["Hf", 0.6828, 0.7257, 0.0966], ["Hf", 0.7039, 0.0116, 0.0013], ["O", 0.3981, 0.19, 0.878], ["Si", 0.5525, 0.9537, 0.6101], ["O", 0.0185, 0.4223, 0.53], ["O", 0.8521, 0.4016, 0.117], ["O", 0.0152, 0.1679, 0.0972], ["O", 0.4783, 0.2807, 0.6956], ["O", 0.2938, 0.8941, 0.3479], ["O", 0.4826, 0.4756, 0.0989], ["O", 0.5944, 0.8244, 0.5862], ["Hf", 0.1116, 0.8076, 0.7705], ["O", 0.7883, 0.0425, 0.8591], ["O", 0.6889, 0.416, 0.4306], ["Si", 0.5766, 0.4737, 0.1995], ["Hf", 0.7411, 0.4568, 0.0053], ["O", 0.3287, 0.0997, 0.2498], ["O", 0.8722, 0.972, 0.2365], ["O", 0.1795, 0.7042, 0.6613], ["Si", 0.3857, 0.7264, 0.1248], ["Si", 0.0992, 0.2764, 0.0821], ["O", 0.9788, 0.5739, 0.1797], ["Si", 0.4149, 0.0609, 0.9277], ["O", 0.6656, 0.2598, 0.5806], ["O", 0.1211, 0.943, 0.0253], ["Si", 0.573, 0.4983, 0.4454], ["O", 0.8437, 0.1292, 0.669], ["O", 0.0711, 0.3715, 0.1748], ["O", 0.677, 0.218, 0.7851], ["O", 0.5488, 0.0279, 0.9386], ["Si", 0.7542, 0.8995, 0.2404], ["Si", 0.1253, 0.1694, 0.4835], ["O", 0.6647, 0.9555, 0.3301], ["O", 0.0719, 0.333, 0.9624], ["O", 0.6373, 0.3291, 0.9937], ["O", 0.8691, 0.4424, 0.8971], ["O", 0.1659, 0.25, 0.5815], ["Si", 0.9758, 0.3486, 0.4283], ["O", 0.069, 0.2539, 0.3905], ["O", 0.1075, 0.7328, 0.0885], ["O", 0.4631, 0.7699, 0.4167], ["Si", 0.4786, 0.5499, 0.9818], ["Si", 0.3415, 0.1589, 0.1301], ["O", 0.5222, 0.746, 0.1401], ["O", 0.888, 0.7031, 0.0257], ["O", 0.9507, 0.809, 0.8372], ["O", 0.6761, 0.9074, 0.1281], ["O", 0.4381, 0.5041, 0.8614], ["Si", 0.6208, 0.3034, 0.6997], ["O", 0.9204, 0.4167, 0.3291], ["Si", 0.6682, 0.0538, 0.418], ["Hf", 0.0069, 0.0086, 0.1335], ["O", 0.56, 0.0322, 0.5012], ["Si", 0.8792, 0.1251, 0.5424], ["O", 0.6371, 0.0142, 0.698], ["Si", 0.3342, 0.7651, 0.3628], ["O", 0.7656, 0.7637, 0.2387], ["O", 0.2918, 0.3508, 0.7438], ["O", 0.0593, 0.4418, 0.7767], ["Si", 0.5247, 0.7236, 0.5259], ["O", 0.3514, 0.975, 0.8445], ["O", 0.2026, 0.7808, 0.8962], ["Si", 0.6028, 0.2545, 0.104], ["O", 0.1848, 0.9403, 0.704], ["O", 0.7273, 0.8142, 0.945], ["O", 0.6867, 0.553, 0.1576], ["O", 0.3075, 0.1275, 0.6931], ["O", 0.6234, 0.3438, 0.2058], ["O", 0.22, 0.0841, 0.4351], ["O", 0.1203, 0.0009, 0.2548], ["Hf", 0.4381, 0.4626, 0.6996], ["O", 0.0499, 0.5547, 0.9684], ["O", 0.4815, 0.4494, 0.5339], ["Si", 0.0095, 0.6393, 0.0665], ["O", 0.4182, 0.6725, 0.6103], ["O", 0.6146, 0.4358, 0.7199], ["O", 0.2568, 0.6942, 0.4551], ["Si", 0.7353, 0.0965, 0.7529], ["O", 0.8586, 0.2602, 0.477], ["O", 0.6664, 0.187, 0.3791], ["Si", 0.7102, 0.2871, 0.4587], ["O", 0.8894, 0.9343, 0.0189]]}, "run_times": ["r²SCAN and HSE06 on the channel's crystal in our DFT code (8 atoms): 26 s on 16 vCPUs (Intel Xeon).", "melt, quench and vibrations of the glass with PET-MAD, 6 runs (105 atoms): 878 to 936 s each on 4 vCPUs (Intel Xeon).", "r²SCAN relaxation of the glass in our DFT code, 6 runs (105 atoms): 92 to 231 s each on 16 vCPUs (AMD EPYC, Intel Xeon).", "levels of the glass in our DFT code, once with HSE06 and twice with dielectric-dependent PBE0, 6 runs (105 atoms): 227 to 608 s each on 16 vCPUs (AMD EPYC, Intel Xeon).", "melt and quench of the insulator on the channel with PET-MAD, 10 runs (224 atoms): 897 to 1,647 s each on 16 vCPUs (AMD EPYC).", "r²SCAN relaxation of the stack in our DFT code, 10 runs (224 atoms): 97 to 243 s each on 16 vCPUs (AMD EPYC, Intel Xeon)."]}